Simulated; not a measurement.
{"formula": "YRuGa", "space_group": "Pnma", "property": "relaxed structure and formation energy", "method": {"name": "r²SCAN", "program": "dft", "known_error": "On alloys and other crystals with few anions or none in our tests, it missed measured formation enthalpies by 0.05 eV per atom and volumes by 1.5% on average. Its competing phases and elements may have used any of our builds. Put on one zero, their energies agreed within 0.13 meV per atom in nine of ten, but about one magnetic run in fifty ended in another state."}, "notes": ["A learned potential took the relaxation's first steps, and DFT finished it. No distortion of lower symmetry was looked for, except any that an order of spins or orbitals brings, so the crystal may be unstable against one.", "The hull is built from a list of measured and predicted phases of these elements, in the same method. Most of those were relaxed by a learned potential and then loosely by DFT, which in a few left the potential's cell as it was.", "In our tests the cohesive energies of 22 transition metals missed by 0.4 eV per atom on average, and a compound carries its elements' errors in proportion.", "The states at the Fermi level are averaged over about 0.1 eV.", "The formation energy is relative to hcp Y (ferromagnetic in r²SCAN, unlike the real metal; the moments lower that metal by about 40 meV per Y atom), hcp Ru and α-Ga.", "Our list of phases has no other structure of this formula, so none was compared."], "values": {"formation_energy_eV_per_atom": -0.606, "energy_above_hull_meV_per_atom": 0, "cohesive_energy_eV_per_atom": 5.03, "band_gap_eV": 0.0, "states_at_fermi_level_per_eV_per_atom": 0.71, "unenhanced_sommerfeld_coefficient_mJ_per_K2_per_mol_of_atoms": 1.66, "density_g_per_cm3": 7.58, "volume_Å3_per_atom": 18.95, "magnetic_order": "none", "dimensions_of_bonding": 3, "is_polar": false, "nearest_neighbours_Å": {"Ru–Ga": 2.55, "Y–Ru": 2.91}, "neighbours": {"Y": "6 Ru (4 at 2.91 to 2.98 and 2 at 3.54 Å), 6 Ga (2 at 3.06, 2 at 3.10 and 2 at 3.15 Å) and 4 Y (2 at 3.58 and 2 at 3.67 Å)", "Ru": "4 Ga (2 at 2.55, 1 at 2.56 and 1 at 2.57 Å), 6 Y (4 at 2.91 to 2.98 and 2 at 3.54 Å) and 2 Ru at 3.33 Å", "Ga": "4 Ru (2 at 2.55, 1 at 2.56 and 1 at 2.57 Å) and 6 Y (2 at 3.06, 2 at 3.10 and 2 at 3.15 Å)"}, "shortest_distances_of_other_pairs_Å": {"Ga–Ga": 3.88}, "lowest_mixture_of_other_formulas": [{"formula": "Y2RuGa3", "space_group": "P6_3/mmc", "share_of_atoms": 0.667, "formation_energy_eV_per_atom": -0.711, "structure_is_from": "Alexandria"}, {"formula": "YRu2", "space_group": "P6_3/mmc", "share_of_atoms": 0.333, "formation_energy_eV_per_atom": -0.314, "structure_is_from": "the Materials Project"}], "energy_above_that_mixture_meV_per_atom": -28}, "structure": {"cell": {"a": 7.171, "b": 4.477, "c": 7.084}, "sites": [["Y", "4c", 0.0191, 0.25, 0.1962], ["Ru", "4c", 0.3403, 0.25, 0.9358], ["Ga", "4c", 0.1955, 0.25, 0.6041]], "relaxed_in": "r²SCAN", "before_relaxation": {"source": "a calculated one from the Open Quantum Materials Database", "space_group": "Pnma", "cell": {"a": 7.124, "b": 4.505, "c": 7.188}, "sites": [["Y", "4c", 0.0166, 0.25, 0.196], ["Ru", "4c", 0.3343, 0.25, 0.9348], ["Ga", "4c", 0.1953, 0.25, 0.6025]]}}, "notes_on_the_results": {"notes": ["The relaxed crystal is itself among the listed phases, one from OQMD.", "No lower state came from starting with parallel or opposed spins."]}, "run_times": {"relaxation_and_ground_state": ["The learned potential PET-MAD, first guess at the structure, which DFT may not use (12 atoms): 14 s on 4 vCPUs (AMD EPYC).", "r²SCAN single point, 8 runs (12 atoms): from 11 s (144 k-points, light settings) to 33 s (144 k-points, spin-polarised, light settings) on 4 vCPUs (AMD EPYC), summing to 2.8 min.", "r²SCAN single point, 4 runs: from 10 s (12 atoms, 400 k-points) to 27 s (24 atoms, 72 k-points, spin-polarised, light settings) on 16 vCPUs (AMD EPYC), summing to 67 s.", "r²SCAN relaxation (12 atoms, 160 k-points, 5 steps): 15 s on 16 vCPUs (AMD EPYC).", "r²SCAN single point with band energies (12 atoms, 192 k-points, bands at 198 k-points): 11 s on 16 vCPUs (AMD EPYC).", "Together these used 37 vCPU-minutes."]}}